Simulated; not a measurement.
{"formula": "LaRhPdSnAs", "space_group": "P4/nmm", "property": "relaxed structure and formation energy", "method": {"name": "r²SCAN", "program": "dft", "known_error": "On compounds other than oxides and halides in our tests, it missed measured formation enthalpies by 0.06 eV per atom and volumes by 1.6% on average. Its competing phases and elements may have used any of our builds. Put on one zero, their energies agreed within 0.13 meV per atom in nine of ten, but about one magnetic run in fifty ended in another state."}, "notes": ["A learned potential took the relaxation's first steps, and DFT finished it. No distortion of lower symmetry was looked for, except any that an order of spins or orbitals brings, so the crystal may be unstable against one.", "The values with spin–orbit coupling rest on a further run, with no atom moved. All the others leave it out.", "The hull is built from a list of measured and predicted phases of these elements, in the same method. Most of those were relaxed by a learned potential and then loosely by DFT, which in a few left the potential's cell as it was.", "In our tests the cohesive energies of 22 transition metals missed by 0.4 eV per atom on average, and a compound carries its elements' errors in proportion.", "The states at the Fermi level are averaged over about 0.1 eV.", "Our list of phases has no other structure of this formula, so none was compared.", "r²SCAN puts grey tin, the reference for Sn, about 0.1 eV per atom too far below white tin, the metal (against the real difference in Mehl et al., arXiv:2010.07168). So a metal's formation energy can be about 0.1 eV too high for each Sn atom, as our fit to measured intermetallics also finds, with a wide scatter. That changes its energy above the hull only where elemental Sn is a competing phase."], "structure": {"origin_choice": 2, "cell": {"a": 4.565, "c": 10.007}, "sites": [["La", "2c", 0.25, 0.25, 0.2725], ["Rh", "2c", 0.25, 0.25, 0.5976], ["Pd", "2a", 0.75, 0.25, 0], ["Sn", "2c", 0.25, 0.25, 0.862], ["As", "2b", 0.75, 0.25, 0.5]], "relaxed_in": "r²SCAN", "before_relaxation": {"source": "a calculated one from the Open Quantum Materials Database", "space_group": "P4/nmm", "origin_choice": 2, "cell": {"a": 4.587, "c": 10.058}, "sites": [["La", "2c", 0.25, 0.25, 0.2733], ["Rh", "2c", 0.25, 0.25, 0.5995], ["Pd", "2a", 0.75, 0.25, 0], ["Sn", "2c", 0.25, 0.25, 0.862], ["As", "2b", 0.75, 0.25, 0.5]]}}, "values": {"formation_energy_eV_per_atom": -0.976, "energy_above_hull_meV_per_atom": 58, "cohesive_energy_eV_per_atom": 4.9, "band_gap_eV": 0.0, "states_at_fermi_level_per_eV_per_atom": 0.47, "unenhanced_sommerfeld_coefficient_mJ_per_K2_per_mol_of_atoms": 1.11, "density_g_per_cm3": 8.63, "volume_Å3_per_atom": 20.85, "magnetic_order": "none", "formation_energy_with_spin_orbit_eV_per_atom": -0.973, "band_gap_with_spin_orbit_eV": 0.0, "states_at_fermi_level_with_spin_orbit_per_eV_per_atom": 0.47, "dimensions_of_bonding": 3, "is_polar": false, "nearest_neighbours_Å": {"Rh–As": 2.48, "Rh–Sn": 2.65, "Pd–Sn": 2.67, "La–As": 3.22}, "neighbours": {"La": "4 As at 3.22 Å, 5 Rh (1 at 3.25 and 4 at 3.48 Å), 4 Sn at 3.50 Å and 4 Pd at 3.56 Å [1 more Sn at 4.11 Å]", "Rh": "4 As at 2.48 Å, 1 Sn at 2.65 Å and 5 La (1 at 3.25 and 4 at 3.48 Å)", "Pd": "4 Sn at 2.67 Å, 4 Pd at 3.23 Å and 4 La at 3.56 Å", "Sn": "1 Rh at 2.65 Å, 4 Pd at 2.67 Å and 4 La at 3.50 Å [1 more La at 4.11 Å]", "As": "4 Rh at 2.48 Å and 4 La at 3.22 Å [distorted AsRh₄La₄ triangular dodecahedron]"}, "shortest_distances_of_other_pairs_Å": {"Rh–Rh": 3.77}, "lowest_mixture_of_other_formulas": [{"formula": "LaPdAs", "space_group": "P6_3/mmc", "share_of_atoms": 0.6, "formation_energy_eV_per_atom": -1.398, "structure_is_from": "the Materials Project"}, {"formula": "RhSn", "space_group": "Pnma", "share_of_atoms": 0.4, "formation_energy_eV_per_atom": -0.488, "structure_is_by_analogy": true}], "energy_above_that_mixture_meV_per_atom": 58}, "notes_on_the_results": {"notes": ["Through its 4 As, La shares a face with 1 Rh, edges with 4 La and 4 Rh, and corners with 4 La (La–As–La 90°) and 4 Rh. Through its 4 As, Rh shares a face with 1 La, edges with 4 La and 4 Rh, and corners with 4 La and 4 Rh (Rh–As–Rh 134°). That count leaves out Pd and Sn.", "The formation energy is relative to double hcp La, fcc Rh, fcc Pd (ferromagnetic in r²SCAN, unlike the real metal; the moments lower that metal by about 10 meV per Pd atom), grey Sn and black As (not its usual form).", "The RhSn in the mixture lies 27 meV per atom below a measured form, which is in space group P2_13 (COD 1538742).", "No lower state came from starting with parallel or opposed spins."]}, "run_times": {"relaxation_and_ground_state": ["The learned potential PET-MAD, first guess at the structure, which DFT may not use (10 atoms): 11 s on 4 vCPUs (Intel Xeon).", "r²SCAN single point, 8 runs (10 atoms): from 7 s (192 k-points, light settings) to 28 s (192 k-points, spin-polarised, light settings) on 4 vCPUs (AMD EPYC), summing to 1.9 min.", "r²SCAN single point, 4 runs (20 atoms, spin-polarised, light settings): from 12 s (98 k-points) to 29 s (96 k-points) on 16 vCPUs (AMD EPYC), summing to 70 s.", "r²SCAN relaxation, 2 runs (10 atoms): 11 s (192 k-points, 5 steps) and 13 s (432 k-points, 4 steps) on 16 vCPUs.", "r²SCAN single point with band energies (10 atoms, 216 k-points, bands at 121 k-points): 10 s on 16 vCPUs (AMD EPYC).", "r²SCAN single point with density of states (10 atoms, 147 k-points, 1,176-point k-mesh for the density of states): 10 s on 16 vCPUs (AMD EPYC).", "r²SCAN+SOC single point with density of states (10 atoms, 147 k-points, 1,176-point k-mesh for the density of states): 18 s on 16 vCPUs (AMD EPYC).", "Together these used 43 vCPU-minutes."]}}